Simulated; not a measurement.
{"formula": "Nb3AuGa", "space_group": "P2_13", "property": "relaxed structure and formation energy", "method": {"name": "r²SCAN", "program": "our DFT code", "known_error": "On alloys and other crystals with few anions or none in our tests, it missed measured formation enthalpies by 0.05 eV per atom and volumes by 1.5% on average. Its competing phases and elements may have used any of our builds. Put on one zero, their energies agreed within 0.13 meV per atom in nine of ten, but about one magnetic run in fifty ended in another state."}, "notes": ["A learned potential took the relaxation's first steps, and DFT finished it. No distortion of lower symmetry was looked for, except any that an order of spins or orbitals brings, so the crystal may be unstable against one.", "The values with spin–orbit coupling rest on a further run, with no atom moved. All the others leave it out. In our tests on six compounds, our DFT code and VASP differed by 0.01 eV per atom on average in the coupling's effect on the formation energy.", "The hull is built from a list of measured and predicted phases of these elements, in the same method. Most of those were relaxed by a learned potential and then loosely by DFT, which in a few left the potential's cell as it was.", "In our tests the cohesive energies of 22 transition metals missed by 0.4 eV per atom on average, and a compound carries its elements' errors in proportion.", "The states at the Fermi level are averaged over about 0.1 eV.", "The formation energy is relative to bcc Nb, fcc Au and α-Ga.", "Our list of phases has no other structure of this formula, so none was compared."], "structure": {"cell": {"a": 6.988}, "sites": [["Nb", "12b", 0.0436, 0.1324, 0.7972], ["Au", "4a", 0.5648, 0.5648, 0.5648], ["Ga", "4a", 0.1861, 0.1861, 0.1861]], "relaxed_in": "r²SCAN", "before_relaxation": {"source": "a calculated one from the Open Quantum Materials Database", "space_group": "P2_13", "cell": {"a": 7.028}, "sites": [["Nb", "12b", 0.0426, 0.1321, 0.7965], ["Au", "4a", 0.5651, 0.5651, 0.5651], ["Ga", "4a", 0.1857, 0.1857, 0.1857]]}}, "values": {"formation_energy_eV_per_atom": -0.233, "energy_above_hull_meV_per_atom": 88, "cohesive_energy_eV_per_atom": 5.34, "band_gap_eV": 0.0, "states_at_fermi_level_per_eV_per_atom": 0.4, "unenhanced_sommerfeld_coefficient_mJ_per_K2_per_mol_of_atoms": 0.95, "density_g_per_cm3": 10.62, "volume_Å3_per_atom": 17.06, "magnetic_order": "none", "formation_energy_with_spin_orbit_eV_per_atom": -0.257, "band_gap_with_spin_orbit_eV": 0.0, "states_at_fermi_level_with_spin_orbit_per_eV_per_atom": 0.41, "dimensions_of_bonding": 3, "is_polar": false, "nearest_neighbours_Å": {"Au–Ga": 2.61, "Nb–Ga": 2.8}, "neighbours": {"Nb": "3 Ga (1 at 2.80, 1 at 2.92 and 1 at 3.02 Å), 3 Au (1 at 2.88, 1 at 2.92 and 1 at 2.94 Å) and 6 Nb (4 at 2.92 and 2 at 2.97 Å)", "Au": "3 Ga at 2.61 Å and 9 Nb (3 at 2.88, 3 at 2.92 and 3 at 2.94 Å) [icosahedron]", "Ga": "3 Au at 2.61 Å and 9 Nb (3 at 2.80, 3 at 2.92 and 3 at 3.02 Å) [icosahedron]"}, "lowest_mixture_of_other_formulas": [{"formula": "Nb3Au2", "space_group": "I4/mmm", "share_of_atoms": 0.5, "formation_energy_eV_per_atom": -0.193, "structure_is_from": "the Materials Project"}, {"formula": "Nb3Ga2", "space_group": "P4/mbm", "share_of_atoms": 0.5, "formation_energy_eV_per_atom": -0.449, "structure_is_from": "the Materials Project"}], "energy_above_that_mixture_meV_per_atom": 88}, "notes_on_the_results": {"notes": ["No lower state came from starting with parallel spins."]}, "run_times": {"relaxation_and_ground_state": ["The learned potential PET-MAD, first guess at the structure, which DFT may not use (20 atoms): 15 s on 4 vCPUs (AMD EPYC).", "Our DFT code, r²SCAN single point, 5 runs (20 atoms): from 19 s (5×5×5 k-mesh, light settings) to 43 s (250 k-points) on 4 vCPUs (Intel Xeon), summing to 2.9 min.", "Our DFT code, r²SCAN relaxation (20 atoms, 108 k-points, 4 steps): 12 s on 16 vCPUs (Intel Xeon).", "Our DFT code, r²SCAN single point with band energies (20 atoms, 128 k-points, bands at 58 k-points): 47 s on 16 vCPUs (Intel Xeon).", "Our DFT code, r²SCAN single point with density of states (20 atoms, 54 k-points, 432-point k-mesh for the density of states): 15 s on 16 vCPUs (Intel Xeon).", "Our DFT code, r²SCAN+SOC single point with density of states (20 atoms, 54 k-points, 432-point k-mesh for the density of states): 70 s on 16 vCPUs (Intel Xeon).", "Together these used 51 vCPU-minutes."]}}